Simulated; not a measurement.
{"reaction": "AlH2(OSiMe3) → AlH2 + OSiMe3", "what": "Loss of OSiMe3 from dihydrido(trimethylsiloxo)aluminium as a radical, in the gas", "ligands": {"OSiMe3": "trimethylsiloxo"}, "about": "Each species is calculated as one uncharged molecule in vacuum, in its lowest form found, whatever its form in a real solid, liquid or vapour. Molecules are chosen to fill series, and some have never been made.", "series": ["Loss of OSiMe3 from MH2(OSiMe3) as a radical, in the gas", "Loss of X from AlH2X as a radical, in the gas", "Loss of OSiMe3 from Al(OSiMe3)Z2 as a radical, in the gas"], "method": {"program": "The DFT code, in Gaussian basis sets, with all electrons and scalar relativity (X2C).", "structures": "Shapes, conformers and spins were searched with the learned potential OrbMol-v2. The lowest few of each spin were then relaxed in PBE0-D3(BJ), which also gave the harmonic vibrations. That used x2c-TZVPPall on C and H, and the energies' basis on other atoms.", "energies": "Single points on those structures, each with a search for lower electronic states, in x2c-TZVPPall (quadruple zeta from K on) with added diffuse functions, and with no counterpoise correction. Open shells are unrestricted, and so is a singlet where that lowers it. Each species has the spin that is lowest in ωB97M-V, which is the main method. ωB97M(2) is a double hybrid.", "CCSD(T)": "On restricted Hartree–Fock orbitals, in x2c-TZVPPall, plus MP2's change on going to x2c-QZVPPall with added diffuse functions. Hf to Hg instead have cc-pwCVTZ-PP and cc-pwCVQZ-PP, with core potentials. The valence is correlated, with any shells just under it, and the rest is frozen. It isn't extrapolated to a complete basis.", "thermal_terms": "An ideal gas at 1 bar, of rigid rotors with PBE0-D3(BJ)'s unscaled harmonic vibrations. The entropy of modes under about 100 cm⁻¹ is damped by Grimme's formula. Only one conformer counts, so entropies and free energies of floppy molecules are rough. All the methods share these terms, and the spin–orbit shift.", "charges_and_bond_orders": "Intrinsic charges and spin populations come from the DFT code's own form of intrinsic atomic orbitals, and bond orders are Wiberg–Mayer indices in similar orbitals.", "spin_orbit_coupling": "Only degenerate radicals' first-order lowering is counted, from their PBE0 orbitals, or for a free atom from the DFT code's built-in PBE atom."}, "check_against_measurements": "This reaction counts as unchecked, as the check had too few cases like it. On 36 measured main-group bond enthalpies (nearly all to H, halogens or alkyls, and none of them to Ga or In), ωB97M-V is off by a mean of 10 kJ/mol (3.1%), and passes the marks that were set beforehand.", "check_of_the_search": "Of 139 random reactions that were searched again, with 2.5 times the effort and other random starts, 0 of 263 species and 2 of 32 saddles came out over 4 kJ/mol lower. The largest fall in a barrier was 41 kJ/mol (13%). The reaction enthalpies moved by a mean of 0.1 kJ/mol (0.04%). That leaves out 1 whose repeat hadn't ended.", "products_less_reactants": {"enthalpy_at_298_K_kJ_per_mol": {"ωB97M-V": 566.9, "PBE0-D3(BJ)": 535.5, "r²SCAN-D4": 535.1, "ωB97M(2)": 567.1, "CCSD(T)": 570.7}, "agreement": "The 5 values agree on its sign. They span 36 kJ/mol, or 6% of ωB97M-V's.", "its_parts_kJ_per_mol": {"ωB97M-V electronic energy": 580.1, "spin–orbit shift": -0.7, "PBE0-D3(BJ) zero-point energy": -15.6, "heating to 298 K": 3.1}, "PBE0-D3(BJ)_entropy_at_298_K_J_per_mol_K": 146, "ωB97M-V_Gibbs_energy_at_1_bar_kJ_per_mol": {"298 K": 523, "500 K": 491, "700 K": 459}, "D3(BJ)_dispersion's_part_of_PBE0's_value_kJ_per_mol": 6.6}, "the_broken_bond_in_PBE0-D3(BJ)": {"ligand": "OSiMe3", "distances_Å": {"Al–O": 1.676}, "bond_order": 0.82, "relaxed_force_constant_N_per_m": 439, "ligand's_intrinsic_charge_e": -0.49, "ligand's_Bader_charge_e": -0.85, "electronic_energy_to_part_the_unrelaxed_fragments_kJ_per_mol": 554, "their_relaxation_afterwards_kJ_per_mol": {"the rest": -1, "the ligand": -5}}, "ceilings_on_the_rate": {"method": "A rough ceiling, as no path was searched: the equilibrium constant, times the rate at which the two products would rejoin if every collision of hard spheres 5 Å across did so, and at most kT/h. A barrier to rejoining, a change of spin or the need to line up makes the real rate lower, perhaps by powers of ten. It's the forward rate alone, in the high-pressure limit, so a small molecule at a reactor's pressure can be far slower, and a surface far faster. The rates aren't checked against measurements, and an error of 10 kJ/mol changes one 8-fold at 300 °C. The methods share their entropies, whose error can be tenfold too, and isn't in the spread.", "200 °C": {"log10_of_the_rate_per_s": {"ωB97M-V": -44.8, "PBE0-D3(BJ)": -41.3, "r²SCAN-D4": -41.3, "ωB97M(2)": -44.8, "CCSD(T)": -45.2}, "spread_across_methods_in_powers_of_ten": 3.9, "in_ωB97M-V": {"set_by": "the products' parting", "ΔH_kJ_per_mol": 566, "log10_of_the_prefactor_of_exp(−ΔH/RT)_per_s": 17.7}}, "300 °C": {"log10_of_the_rate_per_s": {"ωB97M-V": -33.8, "PBE0-D3(BJ)": -31.0, "r²SCAN-D4": -30.9, "ωB97M(2)": -33.9, "CCSD(T)": -34.2}, "spread_across_methods_in_powers_of_ten": 3.2, "in_ωB97M-V": {"set_by": "the products' parting", "ΔH_kJ_per_mol": 565, "log10_of_the_prefactor_of_exp(−ΔH/RT)_per_s": 17.7}}, "400 °C": {"log10_of_the_rate_per_s": {"ωB97M-V": -26.1, "PBE0-D3(BJ)": -23.7, "r²SCAN-D4": -23.7, "ωB97M(2)": -26.2, "CCSD(T)": -26.4}, "spread_across_methods_in_powers_of_ten": 2.8, "in_ωB97M-V": {"set_by": "the products' parting", "ΔH_kJ_per_mol": 564, "log10_of_the_prefactor_of_exp(−ΔH/RT)_per_s": 17.6}}}, "species": [{"species": "AlH2(OSiMe3)", "name": "dihydrido(trimethylsiloxo)aluminium", "formula": "C3H11AlOSi", "spin": "singlet", "starts_relaxed": {"by the learned potential": 32, "by DFT, until clearly higher": 2}, "in_PBE0-D3(BJ)": {"bonds_to_the_centre": [{"ligand": "H", "count": 2, "distances_Å": {"Al–H": 1.579}, "bond_order": 0.9, "relaxed_force_constant_N_per_m": 215, "ligand's_intrinsic_charge_e": -0.25}, {"ligand": "OSiMe3", "count": 1, "distances_Å": {"Al–O": 1.676}, "bond_order": 0.82, "relaxed_force_constant_N_per_m": 439, "ligand's_intrinsic_charge_e": -0.49}], "angles_degrees": {"H–Al–H": [123], "H–Al–O": [118, 119]}, "centre's_charge_e": {"intrinsic": 0.99, "Bader": 2.32}, "dipole_moment_D": 0.51, "highest_filled_level_eV": -7.83, "orbital_gap_eV": 6.77, "zero_point_energy_kJ_per_mol": 337.5, "entropy_at_298_K_J_per_mol_K": 435, "strongest_harmonic_infrared_bands_[cm⁻¹,km/mol]": [[620, 216], [789, 318], [858, 224], [1106, 616], [1939, 203]], "atoms_Å": "Al 0.000 0.000 0.000; H -0.880 -0.700 -1.109; H 0.837 1.314 -0.270; C -0.866 -0.122 4.171; Si 0.369 -1.023 3.098; C 2.103 -0.455 3.502; C 0.222 -2.866 3.356; O 0.040 -0.687 1.528; H -0.796 0.959 4.028; H -0.693 -0.329 5.230; H -1.887 -0.428 3.933; H 2.213 0.618 3.334; H 2.840 -0.970 2.881; H 2.350 -0.657 4.548; H -0.784 -3.214 3.108; H 0.929 -3.407 2.723; H 0.426 -3.137 4.394"}}, {"species": "AlH2", "name": "aluminium dihydride", "formula": "H2Al", "spin": "doublet", "⟨S²⟩_in_ωB97M-V": 0.751, "starts_relaxed": {"by the learned potential": 8, "by DFT, until clearly higher": 3}, "in_PBE0-D3(BJ)": {"bonds_to_the_centre": [{"ligand": "H", "count": 2, "distances_Å": {"Al–H": 1.601}, "bond_order": 0.94, "relaxed_force_constant_N_per_m": 193, "ligand's_intrinsic_charge_e": -0.22}], "angles_degrees": {"H–Al–H": [118]}, "centre's_charge_e": {"intrinsic": 0.43, "Bader": 1.45}, "centre's_intrinsic_spin_population": 0.88, "dipole_moment_D": 0.42, "highest_filled_level_eV": -5.61, "orbital_gap_eV": 3.4, "zero_point_energy_kJ_per_mol": 26.5, "entropy_at_298_K_J_per_mol_K": 214, "strongest_harmonic_infrared_bands_[cm⁻¹,km/mol]": [[760, 200], [1815, 93], [1857, 324]], "atoms_Å": "Al 0.000 0.000 0.000; H -0.313 0.909 1.281; H 1.532 -0.259 -0.386"}}, {"species": "OSiMe3", "name": "trimethylsiloxyl radical", "formula": "C3H9OSi", "smiles": "C[Si](C)(C)[O]", "spin": "doublet", "⟨S²⟩_in_ωB97M-V": 0.754}], "run_times": ["search over shapes, conformers and spins, with the learned potential OrbMol-v2, 3 runs (3 to 17 atoms): 13 to 54 s each on 4 vCPUs (AMD EPYC).", "PBE0-D3(BJ) relaxations and vibrations, in the DFT code (17 atoms): 154 s on 8 vCPUs (Intel Xeon).", "single points in four functionals, with PBE0's charges and bond orders, in the DFT code (17 atoms): 82 s on 8 vCPUs (AMD EPYC).", "PBE0-D3(BJ) relaxations and vibrations, in the DFT code, 2 runs (3 to 14 atoms): 16 to 65 s each on 4 vCPUs (AMD EPYC).", "single points in four functionals, with PBE0's charges and bond orders, in the DFT code, 2 runs (3 to 14 atoms): 10 to 90 s each on 4 vCPUs (AMD EPYC).", "CCSD(T) in a triple-zeta basis, and MP2 in a quadruple-zeta one, in the DFT code, 2 runs (14 to 17 atoms): 107 to 172 s each on 16 vCPUs (AMD EPYC).", "CCSD(T) in a triple-zeta basis, and MP2 in a quadruple-zeta one, in the DFT code (3 atoms): 10 s on 4 vCPUs (AMD EPYC).", "PBE0-D3(BJ) single points of the two unrelaxed fragments, in the DFT code (14 atoms): 23 s on 4 vCPUs (AMD EPYC)."]}